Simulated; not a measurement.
{"formula": "MnN", "space_group": "Pmmn", "property": "band gap", "method": {"name": "HSE06, without phonons or spin–orbit coupling", "program": "dft", "known_error": "In our tests HSE06 left no gap in two magnets that are measured to have one of about 1 eV or more."}, "notes": ["The calculation keeps the crystal's symmetry, so it could miss a gap that needs orbitals or charges to order, or atoms to pair.", "The remaining notes are on the crystal's structure and ground state.", "r²SCAN can give a metal moments that are too large, or that the real one lacks, and can choose the wrong order.", "r²SCAN's large moments on Mn made several metals' volumes over 5% too large in our tests."], "values": {"band_gap_eV": 0.0}, "structure": {"origin_choice": 2, "cell": {"a": 3.477, "b": 9.763, "c": 4.124}, "sites": [["Mn", "2a", 0.25, 0.25, 0.0559], ["Mn", "4e", 0.25, 0.6, 0.4684], ["N", "2b", 0.25, 0.75, 0.1924], ["N", "4e", 0.25, 0.0878, 0.3491]], "relaxed_in": "r²SCAN", "starting_structure": "a calculated one from the Alexandria database"}, "ground_state": {"method": "r²SCAN", "program": "dft", "energy_above_hull_meV_per_atom": 174, "band_gap_eV": 0.0, "magnetic_order": "antiferromagnetic"}, "notes_on_the_results": {"notes": ["The bands touch, cross or nearly do, so any gap is under 0.05 eV.", "The band edges aren't followed once the gap has closed, so how far the bands overlap or have crossed is unknown.", "The remaining notes are on the crystal's structure and ground state.", "The crystal lies 174 meV per atom above another structure of this formula, one from the Materials Project in space group Fm-3m."]}, "run_times": {"this_property": ["HSE06 single point with band energies, 2 runs (12 atoms, 120 k-points, bands at 10 k-points, spin-polarised): 9.0 to 9.3 min each on 16 vCPUs (AMD EPYC).", "PBEsol+U single point, 2 runs (12 atoms, 18 k-points, spin-polarised): 8 s each on 4 vCPUs (AMD EPYC).", "PBEsol+U search for the lowest filling of the orbitals (12 atoms, 18 k-points, spin-polarised, light settings): 17 s on 4 vCPUs (AMD EPYC).", "Together these used 4.9 vCPU-hours."]}}